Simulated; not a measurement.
{"formula": "BaBiCuSe3", "space_group": "P2_1/m", "property": "dielectric response", "method": {"name": "r²SCAN perturbation theory for the field, and r²SCAN+rVV10 finite displacements for the vibrations, at 0 K", "program": "dft", "known_error": "In our tests of r²SCAN on salts of Pb or Bi, without spin–orbit coupling, the static permittivity was typically 17% from the measured one and up to 68% (12 crystals), and no electronic permittivity under 10 was compared with a measurement."}, "notes": ["Our six compounds of Cu had electronic permittivities 15 to 38% too high.", "The indices and the reflectance, at normal incidence, hold well below the gap and above the vibrations, and the polarisability is by Clausius and Mossotti's relation. A single permittivity is a mean over directions, and the single index and the reflectance follow from the mean electronic permittivity. The principal indices are listed lowest first, and the birefringence is their spread.", "Tensors have x along a and y in the plane of a and b, and a Born tensor is that of the atom at its site's listed position, with a row for each direction of the field. An element's sites are numbered in the structure's order.", "The listed frequencies are harmonic, at Γ and transverse, with each degenerate set given once. Stability away from Γ wasn't calculated.", "The remaining notes are on the crystal's structure and ground state.", "The ground state's two gaps alone don't show whether spin–orbit coupling has inverted the bands.", "r²SCAN+rVV10 puts Cu's and Ag's filled d levels too high, so such a compound's gap is typically 0.6 to 1.1 eV too narrow, and can close.", "With spin–orbit coupling a gap in r²SCAN+rVV10 is usually too narrow, unless the bands are inverted, so it needn't be nearer the real one than the gap without."], "caution": "Some of these results are doubtful; see the notes after them.", "structure": {"cell": {"a": 8.942, "b": 4.189, "c": 9.164, "beta": 104.28}, "sites": [["Ba", "2e", 0.1844, 0.25, 0.2452], ["Bi", "2e", 0.6685, 0.25, 0.1574], ["Cu", "2e", 0.0721, 0.25, 0.5795], ["Se", "2e", 0.1084, 0.25, 0.8645], ["Se", "2e", 0.5568, 0.25, 0.8248], ["Se", "2e", 0.7912, 0.25, 0.4789]], "relaxed_in": "r²SCAN+rVV10", "starting_structure": "a calculated one from the Alexandria database"}, "values": {"static_permittivity": 27.2, "electronic_permittivity": 8.73, "ionic_permittivity": 18.5, "refractive_index": 2.95, "principal_refractive_indices": [2.646, 3.087, 3.107], "birefringence": 0.461, "reflectance_below_the_gap": 0.244, "electronic_polarisability_Å3_per_formula_unit": 28.6, "static_permittivity_tensor": [[18.5, 0, 4.8], [0, 40.6, 0], [4.8, 0, 22.4]], "electronic_permittivity_tensor": [[7.82, 0, 1.18], [0, 9.65, 0], [1.18, 0, 8.71]], "born_charges_e": [{"site": "Ba", "mean": 3.05, "tensor": [[3.36, 0, -0.71], [0, 2.64, 0], [-0.93, 0, 3.15]]}, {"site": "Bi", "mean": 4.96, "tensor": [[3.77, 0, 1.83], [0, 6.31, 0], [1.58, 0, 4.82]]}, {"site": "Cu", "mean": 0.77, "tensor": [[0.49, 0, 0.35], [0, 1.1, 0], [0.33, 0, 0.71]]}, {"site": "Se1", "mean": -3.16, "tensor": [[-3.14, 0, -0.4], [0, -3.98, 0], [-0.42, 0, -2.36]]}, {"site": "Se2", "mean": -3.14, "tensor": [[-3.12, 0, -0.47], [0, -3.76, 0], [-0.21, 0, -2.52]]}, {"site": "Se3", "mean": -2.49, "tensor": [[-1.36, 0, -0.61], [0, -2.31, 0], [-0.35, 0, -3.8]]}], "infrared_active_frequencies_cm-1": [38, 47, 63, 72, 86, 100, 101, 109, 109, 126, 136, 146, 161, 165, 171], "permittivity_that_each_adds": [0.2, 2.22, 3.65, 0.19, 0.52, 2.39, 1.73, 3.67, 2.7, 0.2, 0.03, 0.41, 0.28, 0.0, 0.26], "other_optical_frequencies_cm-1": [37, 40, 52, 54, 76, 77, 91, 97, 105, 107, 113, 137, 138, 145, 147, 148, 166, 185], "highest_polar_longitudinal_frequency_cm-1": 192}, "ground_state": {"method": "r²SCAN+rVV10", "program": "dft", "energy_above_hull_meV_per_atom": 14, "magnetic_order": "none"}, "notes_on_the_results": {"notes": ["The least direct gap is only 0.91 eV in r²SCAN+rVV10, whose gaps are usually too narrow, and spin–orbit coupling is left out, so the electronic permittivity and the figures that follow from it may be far off.", "Of the 18.5 that the ions add to the mean permittivity, 3.67 comes from the vibration at 109 cm⁻¹ (kinetic energy 57% Se, 23% Ba and 17% Bi), 3.65 from that at 63 cm⁻¹ (48% Cu, 25% Ba, 14% Se and 13% Bi) and 2.70 from that at 109 cm⁻¹ (56% Se and 40% Ba). The lowest vibration that adds 0.1 or more is at 38 cm⁻¹ (44% Se, 32% Cu and 16% Ba), and adds 0.20. The polar vibrations' mean frequency, weighted by what each adds and taken over inverse squares, is 76 cm⁻¹.", "The lowest optical vibration's kinetic energy is 47% Bi, 30% Ba and 22% Se, and the highest one's 83% Se and 12% Cu.", "Spin–orbit coupling more than halves the gap in r²SCAN+rVV10, so these values, which leave it out, may be far off.", "The structure's symmetry forbids piezoelectricity.", "The remaining notes are on the crystal's structure and ground state.", "The crystal lies 14 meV per atom above another structure of this formula, one built by analogy with a form of BaLaCuSe₃, in space group Pnma."]}, "run_times": {"this_property": ["r²SCAN+rVV10 finite-difference Γ-point phonons with their ground state (12 atoms, 72 k-points): 5.2 min on 16 vCPUs (Intel Xeon).", "r²SCAN DFPT permittivity and Born charges with their ground state (12 atoms, 72 k-points, 275-point k-mesh for the density and further k-points of its own for the field's response): 5.5 min on 16 vCPUs (Intel Xeon).", "Together these used 2.8 vCPU-hours."]}}